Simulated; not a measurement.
{"formula": "Sr3Pm2UP6", "space_group": "C2/m", "property": "relaxed structure and formation energy", "method": {"name": "r²SCAN+rVV10", "program": "our DFT code", "known_error": "On compounds of Pa to Cm in our tests, with or without rVV10, it missed over 50 measured formation enthalpies by 0.07 to 0.08 eV per atom and 147 volumes by 2.2% on average. Its competing phases and elements may have used any of our builds. Put on one zero, their energies agreed within 0.13 meV per atom in nine of ten, but about one magnetic run in fifty ended in another state."}, "notes": ["A learned potential took the relaxation's first steps, and DFT finished it. No distortion of lower symmetry was looked for, except any that an order of spins or orbitals brings, so the crystal may be unstable against one.", "The values with spin–orbit coupling rest on a further run, with no atom moved. All the others leave it out. With Pa to Cm we haven't tested the coupling's effect on the formation energy against measurement, and it can differ much between functionals and between programs.", "The hull is built from a list of measured and predicted phases of these elements, in the same method. Most of those were relaxed by a learned potential and then loosely by DFT, which in a few left the potential's cell as it was.", "The density takes Pm's mass number as 145.", "A label such as Sr1 counts that element's sites, in the structure's order.", "Our list of phases has no other structure of this formula, so none was compared.", "Pm is calculated as trivalent, with its 4f electrons held in the core, so their moment and levels are left out. Its PAW file is pslibrary's, regenerated with an added f projector that was set by agreement with VASP.", "Holding 4f in the core leaves false steps in formation energy from one lanthanide to the next. The energy above the hull mostly cancels these steps. A frozen 4f shell overstates the lanthanides' contraction. In our r²SCAN tests against measured cells, insulators' volumes were typically 2% too large with Pr or Nd and 1 to 2% too small with Dy to Tm, against 0.5% too large with Y, La or Lu.", "In our tests on compounds of Th, Pa and U, spin–orbit coupling's change in the formation energy was up to 0.08 eV per atom more positive in VASP than in our DFT code.", "With spin–orbit coupling a gap in r²SCAN+rVV10 is usually too narrow, so it needn't be nearer the real one than the gap without.", "Its values with spin–orbit coupling are our DFT code's without it, plus the changes that VASP finds in r²SCAN, since our DFT code can't add it with our PAW files that hold 4f electrons in the core."], "caution": "Some of these results are doubtful; see the notes after them.", "values": {"formation_energy_eV_per_atom": -1.446, "energy_above_hull_meV_per_atom": 29, "band_gap_eV": 0.76, "gap_is_direct": false, "least_direct_gap_eV": 0.77, "density_g_per_cm3": 5.18, "volume_Å3_per_atom": 26.07, "magnetic_order_without_4f_moments": "none", "formation_energy_with_spin_orbit_eV_per_atom": -1.443, "band_gap_with_spin_orbit_eV": 0.65, "least_direct_gap_with_spin_orbit_eV": 0.65, "dimensions_of_bonding": 3, "is_polar": false, "nearest_neighbours_Å": {"U–P": 2.7, "Pm–P": 2.91, "Sr–P": 3.04}, "neighbours": {"Sr1": "6 P (4 at 3.04 and 2 at 3.24 Å) [SrP₆ octahedron, angles 80 to 100°]", "Sr2": "6 P (2 at 3.04, 2 at 3.07 and 2 at 3.18 Å) [SrP₆ octahedron, angles 79 to 97°]", "Pm": "6 P (2 at 2.91 and 4 at 2.92 Å) [PmP₆ octahedron, angles 81 to 96°]", "U": "6 P (2 at 2.70 and 4 at 2.71 Å) [UP₆ octahedron]", "P1": "1 U at 2.70 Å, 2 Pm at 2.91 Å and 3 Sr (2 at 3.07 and 1 at 3.24 Å)", "P2": "1 U at 2.71 Å, 2 Pm at 2.92 Å and 3 Sr (2 at 3.04 and 1 at 3.18 Å)"}, "lowest_mixture_of_other_formulas": [{"formula": "Sr2UP3", "space_group": "C2/m", "share_of_atoms": 0.5, "formation_energy_eV_per_atom": -1.316, "structure_is_from": "Alexandria"}, {"formula": "PmP", "space_group": "Fm-3m", "share_of_atoms": 0.333, "formation_energy_eV_per_atom": -1.824, "structure_is_by_analogy": true}, {"formula": "SrP", "space_group": "P-62m", "share_of_atoms": 0.167, "formation_energy_eV_per_atom": -1.258, "structure_is_from": "the Materials Project"}], "energy_above_that_mixture_meV_per_atom": 29}, "structure": {"cell": {"a": 7.211, "b": 12.482, "c": 7.356, "beta": 109.13}, "sites": [["Sr", "2a", 0, 0, 0], ["Sr", "4g", 0, 0.3293, 0], ["Pm", "4h", 0, 0.166, 0.5], ["U", "2d", 0, 0.5, 0.5], ["P", "4i", 0.2637, 0, 0.7184], ["P", "8j", 0.2285, 0.3443, 0.7195]], "relaxed_in": "r²SCAN+rVV10", "before_relaxation": {"source": "a calculated one from the Alexandria database", "space_group": "C2/m", "cell": {"a": 7.24, "b": 12.539, "c": 7.38, "beta": 109.17}, "sites": [["Sr", "2a", 0, 0, 0], ["Sr", "4g", 0, 0.3296, 0], ["Pm", "4h", 0, 0.1662, 0.5], ["U", "2d", 0, 0.5, 0.5], ["P", "4i", 0.263, 0, 0.7169], ["P", "8j", 0.2281, 0.3442, 0.7182]]}}, "notes_on_the_results": {"notes": ["Through its 6 P, each Sr shares edges with 6 Sr, 4 Pm and 2 U, and corners with 4 Pm and 2 U. Through its 6 P, Pm shares edges with 6 Sr, 3 Pm and 3 U, and corners with 6 Sr. Through its 6 P, U shares edges with 6 Sr and 6 Pm, and corners with 6 Sr.", "The formation energy is relative to fcc Sr (ferromagnetic in r²SCAN+rVV10, unlike the real metal; the moments lower that metal by about 8 meV per Sr atom), double hcp Pm, α-U and black P (measured enthalpies usually start from red P or else from white P, which lies higher).", "Promethium and uranium have no stable isotopes, so this crystal is radioactive.", "No moments survive from a start with parallel spins.", "The band gap is indirect, from the zone-boundary point k = (0, 1, 0.5) to a point near k = (0.64, 0.01, −0.34). The least direct gap lies at the zone-boundary point k = (0, 1, 0.5). Here k is in the reciprocal axes of the conventional cell.", "In VASP's r²SCAN, the gap with spin–orbit coupling is 0.66 eV, against 0.77 eV without it. Its band edges weren't searched for again with spin–orbit coupling, so its gap with that may be too wide.", "At its size, the gap in r²SCAN+rVV10 is typically 20 to 40% too narrow, by our tests, and can be under half the real one."]}, "run_times": {"relaxation_and_ground_state": ["The learned potential PET-OMat, first guess at the structure, which DFT may not use (12 atoms): 14 s on 4 vCPUs (AMD EPYC).", "Our DFT code, r²SCAN+rVV10 single point (12 atoms, 32 k-points, spin-polarised): 33 s on 4 vCPUs (Intel Xeon).", "Our DFT code, r²SCAN+rVV10 single point, 2 runs (12 atoms): 15 s (5×5×5 k-mesh) and 21 s (192 k-points) on 16 vCPUs (Intel Xeon).", "Our DFT code, r²SCAN+rVV10 relaxation (12 atoms, 63 k-points, 5 steps): 44 s on 16 vCPUs (Intel Xeon).", "Our DFT code, r²SCAN+rVV10 single point with band energies, 3 runs (12 atoms, 84 k-points): from 10 s (bands at 42 k-points) to 25 s (bands at 152 k-points) on 16 vCPUs (Intel Xeon), summing to 48 s."]}}